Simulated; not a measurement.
{"formula": "CsRbTcF6", "space_group": "P-31c", "property": "magnetic ordering temperature, exchange couplings and magnons", "method": {"name": "r²SCAN fit to collinear orders' energies, with a classical Monte Carlo", "program": "The DFT code and UppASD 6.0.2", "known_error": "On insulators in our tests, it came within a quarter of the measured ordering temperature for 8 of 17, and was mostly too high."}, "notes": ["These values belong to the calculated collinear order, which may well not be the real one, and another order would have others.", "The couplings are from the energies of collinear orders, with the relaxed crystal held. 10 runs were made, in cells of up to 36 atoms. The k-meshes have 12 to 24 points.", "The model leaves out anisotropy, which can hold a collinear order against a small gain.", "The Curie–Weiss temperature is much rougher than an ordering temperature, and can have the wrong sign where couplings compete.", "A coupling's neighbours are the number of such pairs that an atom of its first site has, on average.", "With the same couplings, quantum spins S would have mean-field and Curie–Weiss temperatures (S + 1)/S times as large as these classical ones.", "The remaining notes are on the crystal's structure and ground state.", "r²SCAN can choose the wrong magnetic order, or give one to a crystal that really has none."], "caution": "Some of these results are doubtful; see the notes after them.", "values": {"curie_temperature_K": null, "mean_field_temperature_K": null, "curie_weiss_temperature_K": -0.31, "model_keeps_the_order": false, "magnon_bandwidth_meV": null, "mean_spins_with_what_they_induce_μB": {"Tc": 3.0}, "chief_couplings": [{"pair": "Tc–Tc", "distance_Å": 6.41, "neighbours": 6, "J_meV": -0.01}, {"pair": "Tc–Tc", "distance_Å": 6.7, "neighbours": 6, "J_meV": 0.0}, {"pair": "Tc–Tc", "distance_Å": 9.27, "neighbours": 6, "J_meV": 0.0}]}, "structure": {"cell": {"a": 6.696, "c": 10.217}, "sites": [["Cs", "2b", 0, 0, 0], ["Rb", "2c", "1/3", "2/3", 0.25], ["Tc", "2d", "2/3", "1/3", 0.25], ["F", "12i", 0.0924, 0.4269, 0.643]], "relaxed_in": "r²SCAN", "starting_structure": "a calculated one from the Alexandria database"}, "ground_state": {"method": "r²SCAN", "program": "dft", "energy_above_hull_meV_per_atom": 53, "magnetic_order": "ferromagnetic", "kind_of_order_is_decided_in_this_method": false}, "notes_on_the_results": {"notes": ["They are fitted to E = −Σ J e·e over pairs of unit vectors, so a positive J favours parallel spins. There are 3 couplings, out to 9.3 Å, which take in those of longer bonds. The fit misses the energies by 0.00 meV per spin, where those energies span 0.08 meV per spin. One of the orders lies 0.08 meV per spin below the calculated order.", "All of one atom's couplings add up to: Tc −0.08 meV.", "Cooled in UppASD, the model ends in another collinear order, 0.08 meV per spin below this order. In that state the Tc–Tc pairs at 6.41 Å that are parallel in this order have a mean cosine of −1.00, and the Tc–Tc pairs at 9.27 Å that are parallel in this order have a mean cosine of −1.00.", "In a classical Monte Carlo (UppASD) the cooled state orders at 0.23 K, against 0.30 K in mean field. Since that state isn't the collinear order that was calculated, neither of its temperatures is given as a value.", "The remaining notes are on the crystal's structure and ground state.", "The magnetic order is undecided, since the lowest states are too close to rank with confidence.", "The gap depends on the order: in r²SCAN and on the same k-points, another state, with opposed spins and no net moment, has a gap that is 0.06 eV wider.", "Without a U, the gap in r²SCAN of a compound with moments on an open d shell can be several times too narrow."]}, "run_times": {"this_property": ["r²SCAN single point, 3 runs (spin-polarised): from 29 s (18 atoms, 24 k-points) to 49 s (36 atoms, 12 k-points) on 4 vCPUs (Intel Xeon), summing to 1.9 min.", "r²SCAN single point, 7 runs (36 atoms, 12 k-points, spin-polarised): 14 to 29 s each on 16 vCPUs (Intel Xeon), summing to 2.2 min.", "UppASD, classical Heisenberg Monte Carlo temperature scan with the model's ground state (2 spins and 18 couplings per cell, supercells of some thousands of spins): 39 s on 16 vCPUs (AMD EPYC).", "Together these used 54 vCPU-minutes."]}}